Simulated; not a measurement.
{"formula": "BiMnO3", "space_group": "C2/c", "property": "magnetic ordering temperature, exchange couplings and magnons", "method": {"name": "r²SCAN linear response, with a classical Monte Carlo", "program": "The DFT code and UppASD 6.0.2", "known_error": "On insulators it came within a fifth of the measured ordering temperature for 10 of 16 in our first test, but within a quarter for only 3 of 11 in a second, where it gave 0.5 to 5 times the measured one."}, "notes": ["The spins are turned slightly, with all the electrons free to relax, and the energy is mapped on E = −Σ J e·e over pairs of unit vectors, so a positive J favours parallel spins.", "The response is on a k-mesh of 108 points, with 212 empty bands and a smearing of 0.05 eV.", "The response leaves out the U with which the crystal was relaxed.", "The Curie–Weiss temperature is much rougher than an ordering temperature, and can have the wrong sign where couplings compete.", "An element's sites are numbered as they come in the structure.", "The values leave out spin–orbit coupling.", "The remaining notes are on the crystal's structure and ground state.", "In our tests on oxides, the gap in r²SCAN with a U missed measured ones by 0.5 eV on average, and was about as often too wide as too narrow.", "r²SCAN+U can choose the wrong magnetic order, or give one to a crystal that really has none."], "structure": {"cell": {"a": 9.583, "b": 5.634, "c": 9.891, "beta": 110.74}, "sites": [["Bi", "8f", 0.1366, 0.2161, 0.6261], ["Mn", "4c", 0.25, 0.25, 0], ["Mn", "4e", 0, 0.2133, 0.25], ["O", "8f", 0.0981, 0.1732, 0.0812], ["O", "8f", 0.147, 0.0453, 0.8358], ["O", "8f", 0.1465, 0.4325, 0.3684]], "relaxed_in": "r²SCAN+U (U = 1.7 eV on Mn)", "starting_structure": "a calculated one from the Materials Project"}, "values": {"curie_temperature_K": null}, "measured": ["The measured magnetic order is ferromagnetic, by magnetometry, on a single crystal, at low temperature (Mohamed et al., arXiv:1602.03656, 2016).", "The measured Curie temperature is about 100 K, by magnetometry, on a single crystal (Mohamed et al., arXiv:1602.03656, 2016).", "A real order can be non-collinear, or repeat over a longer distance than any of the few arrangements that are calculated."], "ground_state": {"method": "r²SCAN+U", "program": "dft", "energy_above_hull_meV_per_atom": 23, "magnetic_order": "ferromagnetic"}, "notes_on_the_results": {"notes": ["Since this calculation closes the gap, none of the figures below is given as a value.", "In this calculation it is a metal, although the ground state has a gap, so what follows are a metal's couplings and may be far from the insulator's. Its spins are Mn1 3.99 and Mn2 3.99 μB, with what they induce around them.", "The chief couplings in meV, each with the first atom's number of such neighbours: Mn1–Mn2 +7.4 (2 at 3.80 Å), +19.6 (2 at 4.01 Å), +23.2 (2 at 4.10 Å); Mn2–Mn2 +0.8 (4 at 5.56 Å), +0.2 (2 at 5.56 Å), −2.9 (2 at 8.02 Å); Mn1–Mn1 +0.8 (2 at 5.56 Å), −0.2 (2 at 5.56 Å).", "All of one atom's couplings add up to: Mn1 +103, Mn2 +97.3 meV. The model fades them out between 7 and 14 Å, and each sum is of the faded ones, though the chief couplings are given whole.", "In the model this order is stable against every small turn, so no spiral, canting or other order lies lower.", "In a classical Monte Carlo (UppASD) it orders at 269 K, against 388 K in mean field. The Curie–Weiss temperature is +388 K.", "Magnons, by UppASD's linear spin-wave theory without anisotropy: their band is 100 meV wide, and the stiffness D of ħω = Dq² is 119 meV Å². That is an exchange stiffness A of 3.1 pJ/m. The higher magnons would be broadened by the electrons' spin flips.", "The remaining notes are on the crystal's structure and ground state.", "The crystal's relaxation began in space group Cc with 20 atoms in the primitive cell, and ended within 0.03 Å of the higher symmetry of space group C2/c."]}, "run_times": {"this_property": ["r²SCAN single point (20 atoms, 64 k-points, spin-polarised, light settings): 19 s on 16 vCPUs (AMD EPYC).", "r²SCAN single point with exchange couplings (20 atoms, 108 k-points, spin-polarised): 9.0 min on 16 vCPUs (AMD EPYC).", "UppASD, classical Heisenberg Monte Carlo temperature scan with the model's ground state and spin waves (4 spins and 354 couplings per cell, supercells of some thousands of spins): 17 s on 16 vCPUs (AMD EPYC).", "Together these used 2.6 vCPU-hours."]}}